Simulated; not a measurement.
{"formula": "La3Ni4Ge2", "space_group": "C2/m", "property": "plasma frequency and Fermi velocity", "method": {"name": "r²SCAN", "program": "The DFT code and BoltzTraP2 26.3.1", "known_error": "In our tests on 28 metals, its plasma frequencies missed the measured ones by 13% in the median and were mostly too high, most of all in the magnets Fe and FeSn, at 1.7 and 2.6 times the measured."}, "notes": ["BoltzTraP2 interpolated the bands from 2393 irreducible k-points. The sums over the Fermi surface are at 300 K, without spin–orbit coupling. The plasma frequency is Drude's, unscreened. All electrons are taken to have one mean free path λ, which isn't calculated. Correlations that make electrons heavier are left out."], "structure": {"cell": {"a": 11.1, "b": 4.087, "c": 8.294, "beta": 100.84}, "sites": [["La", "2a", 0, 0, 0], ["La", "4i", 0.3364, 0, 0.3288], ["Ni", "4i", 0.0542, 0, 0.3897], ["Ni", "4i", 0.2766, 0, 0.941], ["Ge", "4i", 0.3873, 0, 0.7181]], "relaxed_in": "r²SCAN", "starting_structure": "a calculated one from the Alexandria database"}, "values": {"plasma_frequency_eV": 2.59, "rms_fermi_velocity_1e5_m_per_s": 2.65, "resistivity_times_mean_free_path_1e-16_ohm_m2": 22.1, "lowest_plasma_frequency_eV": 1.55, "highest_plasma_frequency_eV": 3.26, "resistivity_times_mean_free_path_along_best_axis_1e-16_ohm_m2": 14.7, "resistivity_times_mean_free_path_along_worst_axis_1e-16_ohm_m2": 45.8}, "ground_state": {"method": "r²SCAN", "program": "dft", "energy_above_hull_meV_per_atom": 64, "magnetic_order": "none"}, "notes_on_the_results": {"notes": ["The plasma frequency is 3.26 eV along b, 2.65 at 12° from [10−1] and 1.55 at 5° from [101], with a root mean square of 2.59. On their own k-mesh, these sums have 0.75 states per eV and atom at the Fermi level.", "The resistivity times λ is 14.7 × 10⁻¹⁶ Ω m² along b, 21.7 at 12° from [10−1] and 45.8 at 5° from [101], with a harmonic mean of 22.1."]}, "run_times": {"this_property": ["r²SCAN single point with band energies, 8 runs (9 atoms, 240 k-points): from 14 s (bands at 128 k-points) to 47 s (bands at 1,197 k-points) on 16 vCPUs (AMD EPYC), summing to 3.6 min.", "BoltzTraP2, band interpolation and Boltzmann transport, 4 runs (9 atoms, 7 bands): from 3 s (128 irreducible k-points) to 37 s (2,393 irreducible k-points) on 4 vCPUs (AMD EPYC), summing to 49 s.", "Together these used 61 vCPU-minutes."]}}